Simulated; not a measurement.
{"formula": "Ta3SbS8", "space_group": "P6_3mc", "property": "electric field gradients and quadrupole couplings", "method": {"name": "r²SCAN", "program": "dft", "known_error": "In our tests on 74 crystals, 83 quadrupole couplings of various elements lay typically 10% from the measured ones, and within 25% four times in five, though small ones can be far off."}, "notes": ["The gradients are for atoms at rest. Vzz is the tensor's principal value of largest size. A coupling is the size of eQVzz/h, for the isotope's tabulated quadrupole moment Q (Stone, IAEA, INDC(NDS)-0833, 2021). A site's number counts its element's sites in the structure's order.", "Spin–orbit coupling is left out, which can move the gradients at and beside Ta and Sb. In our tests it moved some heavy elements' by next to nothing, and Bi's in Bi₂Se₃ by over half."], "caution": "Some of these results are doubtful; see the notes after them.", "structure": {"cell": {"a": 6.967, "c": 12.857}, "sites": [["Ta", "6c", 0.1634, 0.8366, 0], ["Sb", "2b", "1/3", "2/3", 0.2394], ["S", "2a", 0, 0, 0.1173], ["S", "2b", "1/3", "2/3", 0.8902], ["S", "6c", 0.1629, 0.8371, 0.3942], ["S", "6c", 0.4996, 0.5004, 0.1165]], "relaxed_in": "r²SCAN", "starting_structure": "a calculated one from the Alexandria database"}, "values": {"sites": {"Ta": {"Vzz_1e21_V_per_m2": -9.91, "asymmetry": 0.98, "isotope": "181Ta", "quadrupole_coupling_size_MHz": 760, "highest_NQR_line_MHz": 146}, "Sb": {"Vzz_1e21_V_per_m2": -3.2, "asymmetry": 0.0, "Vzz_axis": "along c", "isotope": "121Sb", "quadrupole_coupling_size_MHz": 42.0, "highest_NQR_line_MHz": 12.6}, "S1": {"Vzz_1e21_V_per_m2": -1.71, "asymmetry": 0.0, "isotope": "33S", "quadrupole_coupling_size_MHz": 2.88, "highest_NQR_line_MHz": 1.44}, "S2": {"Vzz_1e21_V_per_m2": -1.51, "asymmetry": 0.0, "isotope": "33S", "quadrupole_coupling_size_MHz": 2.53, "highest_NQR_line_MHz": 1.27}, "S3": {"Vzz_1e21_V_per_m2": 3.42, "asymmetry": 0.35, "isotope": "33S", "quadrupole_coupling_size_MHz": 5.74, "highest_NQR_line_MHz": 2.93}, "S4": {"Vzz_1e21_V_per_m2": 7.37, "asymmetry": 0.3, "isotope": "33S", "quadrupole_coupling_size_MHz": 12.4, "highest_NQR_line_MHz": 6.27}}}, "ground_state": {"method": "r²SCAN", "program": "dft", "energy_above_hull_meV_per_atom": 47, "magnetic_order": "none"}, "notes_on_the_results": {"notes": ["By Löwdin's projections, Sb's p orbital along the axis of Vzz holds 0.79 electrons, and the two across it 0.75 each on average. These counts move charge from anions to cations, so they compare only between sites with like neighbours, and to about 0.03 electron. In our tests an imbalance of under 0.2 electron followed the gradient poorly.", "At Ta, S1, S2, S3 and S4, a coarser mesh of k-points may change the gradient by up to a quarter, or by 0.04 × 10²¹ V/m² where it is small.", "Where the asymmetry is near 1, Vzz's sign and axis say little."]}, "run_times": {"this_property": ["r²SCAN single point with electric field gradients, 2 runs (24 atoms): 9 s (196 k-points) and 22 s (405 k-points) on 16 vCPUs.", "r²SCAN single point (24 atoms, 196 k-points): 35 s on 16 vCPUs (Intel Xeon).", "Together these used 18 vCPU-minutes."]}}